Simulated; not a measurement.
{"material": "Zn(0001) on CoSi₂(110) (fluorite structure)", "family": "metal films on silicides and a germanide", "design": {"metal": "Zn(0001)", "substrate": "CoSi2(110)"}, "interface": "Zn(0001) on CoSi₂(110) (fluorite structure)", "metal_structure": "hcp", "model": "A clean film on a clean face, at 0 K. It is strained to a common cell with at least six of its atoms to a layer, and never to a smaller one or a multiple of that, even where the two lattices match, so it usually meets the face at many different sites. The work of adhesion is the work to part them, or twice the metal's surface energy if that is less. The contact angle follows from it by the Young–Dupré equation.", "method": "r²SCAN+rVV10 with PAW at 450 eV, in the DFT code. The learned potential PET-MAD searched for the face's reconstruction and the film's placing, and DFT relaxed the lowest that it found, with the ceramic's lower half held and the film's outer layers rigid. There is no dipole correction. Each material's crystal and surface energy, and an insulator's band edges, were calculated once beforehand, and aren't among this design's timed runs.", "check_against_measurements": {"summary": "No measurement of wetting was found for these crystals, so the values are unchecked. On insulating oxides and halides, the same method's changes were 0.73 J/m² off, against 0.84 for predicting none.", "properties": {}}, "caution": "Some of these results are doubtful; see the notes after them.", "work_of_adhesion_J_per_m2": 1.15, "work_to_part_J_per_m2": 2.15, "work_to_part_before_sides_relax_J_per_m2": 2.47, "work_to_part_by_PET_MAD_J_per_m2": 1.72, "given_back_as_sides_relax_J_per_m2": {"film": 0.28, "ceramic": 0.04}, "contact_angle_degrees": 0, "metal_surface_energy_J_per_m2": 0.58, "ceramic_surface_energy_mean_of_both_faces_J_per_m2": 2.19, "first_layer_above_highest_ceramic_atom_angstrom": 1.99, "first_layer_to_nearest_ceramic_atom": {"Zn–Si": {"least_angstrom": 2.46, "mean_angstrom": 2.59, "film_atoms": 16, "film_atoms_near_the_least": 16, "near_means_within_angstrom": 0.35}, "Zn–Co": {"least_angstrom": 2.47, "mean_angstrom": 2.75, "film_atoms": 16, "film_atoms_near_the_least": 13, "near_means_within_angstrom": 0.35}}, "in_the_top_angstrom_of_a_cell_of_the_bare_face": "1 Co and 2 Si", "area_angstrom2": 99.6, "film_principal_strains": [0.0348, 0.0139], "angle_as_laid_between_film_shortest_in_plane_bond_and_face_shortest_repeat_degrees": 29.5, "k_mesh": [5, 2, 1], "crystals": ["CoSi₂ is indexed in Fm-3m, with a = 5.308 Å, as DFT relaxed it. It started from the Crystallography Open Database's entry 1008148, which PET-MAD relaxed first."], "structure_relaxed_by_PET_MAD": {"cell_angstrom": [[0.0, 5.308, 0.0], [-18.766, 0.0, 0.0], [0.0, 0.0, 27.546]], "elements": ["Si", "Si", "Si", "Si", "Si", "Si", "Si", "Si", "Si", "Si", "Co", "Co", "Co", "Co", "Co", "Si", "Si", "Si", "Si", "Si", "Si", "Si", "Si", "Si", "Si", "Co", "Co", "Co", "Co", "Co", "Si", "Si", "Si", "Si", "Si", "Si", "Si", "Si", "Si", "Si", "Co", "Co", "Co", "Co", "Co", "Si", "Si", "Si", "Si", "Si", "Si", "Si", "Si", "Si", "Si", "Co", "Co", "Co", "Co", "Co", "Si", "Si", "Si", "Si", "Si", "Si", "Si", "Si", "Si", "Si", "Co", "Co", "Co", "Co", "Co", "Zn", "Zn", "Zn", "Zn", "Zn", "Zn", "Zn", "Zn", "Zn", "Zn", "Zn", "Zn", "Zn", "Zn", "Zn", "Zn", "Zn", "Zn", "Zn", "Zn", "Zn", "Zn", "Zn", "Zn", "Zn", "Zn", "Zn", "Zn", "Zn", "Zn", "Zn", "Zn", "Zn", "Zn", "Zn", "Zn", "Zn", "Zn", "Zn", "Zn", "Zn", "Zn", "Zn", "Zn", "Zn", "Zn", "Zn", "Zn", "Zn", "Zn", "Zn", "Zn", "Zn", "Zn", "Zn", "Zn", "Zn", "Zn", "Zn", "Zn", "Zn", "Zn", "Zn", "Zn"], "positions_angstrom": [[-13.129, 3.995, 5.572], [-9.376, 3.995, 5.572], [-5.623, 3.995, 5.572], [-1.87, 3.995, 5.572], [-16.882, 3.995, 5.572], [-13.129, 1.321, 5.571], [-9.376, 1.321, 5.571], [-5.623, 1.321, 5.571], [-1.87, 1.321, 5.571], [-16.882, 1.321, 5.571], [-15.005, 0.004, 5.5], [-11.252, 0.004, 5.5], [-7.499, 0.004, 5.5], [-3.746, 0.004, 5.5], [-18.758, 0.004, 5.5], [-15.008, 1.316, 7.375], [-11.255, 1.316, 7.375], [-7.502, 1.316, 7.375], [-3.749, 1.316, 7.375], [-18.761, 1.316, 7.375], [-15.008, 3.996, 7.374], [-11.255, 3.996, 7.374], [-7.502, 3.996, 7.374], [-3.749, 3.996, 7.374], [-18.761, 3.996, 7.374], [-13.132, 2.656, 7.408], [-9.379, 2.656, 7.408], [-5.626, 2.656, 7.408], [-1.873, 2.656, 7.408], [-16.885, 2.656, 7.408], [-13.136, 3.981, 9.267], [-9.383, 3.981, 9.267], [-5.63, 3.981, 9.267], [-1.876, 3.981, 9.267], [-16.889, 3.981, 9.267], [-13.136, 1.327, 9.267], [-9.383, 1.327, 9.267], [-5.63, 1.327, 9.267], [-1.876, 1.327, 9.267], [-16.889, 1.327, 9.267], [-15.013, 0.0, 9.267], [-11.259, 0.0, 9.267], [-7.506, 0.0, 9.267], [-3.753, 0.0, 9.267], [0.0, 0.0, 9.267], [-15.008, 1.308, 11.156], [-11.242, 1.297, 11.181], [-7.517, 1.301, 11.158], [-3.763, 1.316, 11.127], [-18.762, 1.308, 11.167], [-15.008, 3.994, 11.153], [-11.243, 4.004, 11.179], [-7.518, 4.002, 11.157], [-3.764, 3.987, 11.126], [-18.762, 3.993, 11.164], [-13.124, 2.65, 11.135], [-9.383, 2.651, 11.22], [-5.646, 2.651, 11.1], [-1.883, 2.651, 11.179], [-16.886, 2.65, 11.18], [-13.123, 3.949, 12.936], [-9.354, 4.006, 13.021], [-5.635, 3.934, 12.898], [-1.915, 4.029, 12.928], [-16.866, 3.988, 12.981], [-13.123, 1.348, 12.935], [-9.354, 1.291, 13.016], [-5.636, 1.364, 12.897], [-1.912, 1.271, 12.928], [-16.868, 1.307, 12.977], [-14.963, -0.007, 13.066], [-11.282, -0.008, 13.159], [-7.444, -0.006, 13.103], [-3.825, -0.004, 13.029], [-18.756, -0.008, 13.118], [-22.117, 6.65, 15.055], [-22.119, 3.95, 15.053], [-19.583, 6.65, 15.145], [-17.406, 7.947, 15.261], [-19.585, 3.934, 15.138], [-17.456, 5.29, 15.281], [-15.195, 6.639, 15.157], [-12.937, 7.954, 15.213], [-15.194, 3.94, 15.126], [-12.948, 5.299, 15.118], [-10.633, 6.661, 15.178], [-7.872, 6.658, 15.132], [-10.63, 3.964, 15.191], [-7.874, 3.952, 15.139], [-24.344, 5.302, 15.045], [-24.328, 2.65, 15.172], [-23.335, 6.616, 17.401], [-23.333, 3.97, 17.4], [-20.914, 5.286, 17.182], [-18.464, 6.607, 17.492], [-20.948, 7.939, 17.225], [-18.467, 3.944, 17.487], [-16.044, 5.28, 17.423], [-13.706, 6.601, 17.412], [-16.012, 7.938, 17.44], [-13.709, 3.976, 17.407], [-11.412, 5.289, 17.458], [-9.15, 6.595, 17.416], [-11.407, 7.943, 17.347], [-9.151, 3.961, 17.424], [-25.647, 5.284, 17.411], [-25.686, 7.938, 17.345], [-22.425, 7.936, 19.676], [-22.425, 5.283, 19.676], [-20.079, 6.61, 19.676], [-17.733, 7.936, 19.676], [-20.079, 3.956, 19.676], [-17.733, 5.283, 19.676], [-15.387, 6.61, 19.676], [-13.042, 7.936, 19.676], [-15.387, 3.956, 19.676], [-13.042, 5.283, 19.676], [-10.696, 6.61, 19.676], [-8.35, 7.936, 19.676], [-10.696, 3.956, 19.676], [-8.35, 5.283, 19.676], [-24.77, 6.61, 19.676], [-24.77, 3.956, 19.676], [-23.206, 6.61, 22.046], [-23.206, 3.956, 22.046], [-20.861, 5.283, 22.046], [-18.515, 6.61, 22.046], [-20.861, 7.936, 22.046], [-18.515, 3.956, 22.046], [-16.169, 5.283, 22.046], [-13.824, 6.61, 22.046], [-16.169, 7.936, 22.046], [-13.824, 3.956, 22.046], [-11.478, 5.283, 22.046], [-9.132, 6.61, 22.046], [-11.478, 7.936, 22.046], [-9.132, 3.956, 22.046], [-25.552, 5.283, 22.046], [-25.552, 7.936, 22.046]]}, "structure_relaxed_by_DFT": {"cell_angstrom": [[0.0, 5.308, 0.0], [-18.766, 0.0, 0.0], [0.0, 0.0, 27.546]], "elements": ["Si", "Si", "Si", "Si", "Si", "Si", "Si", "Si", "Si", "Si", "Co", "Co", "Co", "Co", "Co", "Si", "Si", "Si", "Si", "Si", "Si", "Si", "Si", "Si", "Si", "Co", "Co", "Co", "Co", "Co", "Si", "Si", "Si", "Si", "Si", "Si", "Si", "Si", "Si", "Si", "Co", "Co", "Co", "Co", "Co", "Si", "Si", "Si", "Si", "Si", "Si", "Si", "Si", "Si", "Si", "Co", "Co", "Co", "Co", "Co", "Si", "Si", "Si", "Si", "Si", "Si", "Si", "Si", "Si", "Si", "Co", "Co", "Co", "Co", "Co", "Zn", "Zn", "Zn", "Zn", "Zn", "Zn", "Zn", "Zn", "Zn", "Zn", "Zn", "Zn", "Zn", "Zn", "Zn", "Zn", "Zn", "Zn", "Zn", "Zn", "Zn", "Zn", "Zn", "Zn", "Zn", "Zn", "Zn", "Zn", "Zn", "Zn", "Zn", "Zn", "Zn", "Zn", "Zn", "Zn", "Zn", "Zn", "Zn", "Zn", "Zn", "Zn", "Zn", "Zn", "Zn", "Zn", "Zn", "Zn", "Zn", "Zn", "Zn", "Zn", "Zn", "Zn", "Zn", "Zn", "Zn", "Zn", "Zn", "Zn", "Zn", "Zn", "Zn", "Zn"], "positions_angstrom": [[-13.129, 3.995, 5.572], [-9.376, 3.995, 5.572], [-5.623, 3.995, 5.572], [-1.87, 3.995, 5.572], [-16.882, 3.995, 5.572], [-13.129, 1.321, 5.571], [-9.376, 1.321, 5.571], [-5.623, 1.321, 5.571], [-1.87, 1.321, 5.571], [-16.882, 1.321, 5.571], [-15.005, 0.004, 5.5], [-11.252, 0.004, 5.5], [-7.499, 0.004, 5.5], [-3.746, 0.004, 5.5], [-18.758, 0.004, 5.5], [-15.008, 1.316, 7.375], [-11.255, 1.316, 7.375], [-7.502, 1.316, 7.375], [-3.749, 1.316, 7.375], [-18.761, 1.316, 7.375], [-15.008, 3.996, 7.374], [-11.255, 3.996, 7.374], [-7.502, 3.996, 7.374], [-3.749, 3.996, 7.374], [-18.761, 3.996, 7.374], [-13.132, 2.656, 7.408], [-9.379, 2.656, 7.408], [-5.626, 2.656, 7.408], [-1.873, 2.656, 7.408], [-16.885, 2.656, 7.408], [-13.136, 3.981, 9.267], [-9.383, 3.981, 9.267], [-5.63, 3.981, 9.267], [-1.876, 3.981, 9.267], [-16.889, 3.981, 9.267], [-13.136, 1.327, 9.267], [-9.383, 1.327, 9.267], [-5.63, 1.327, 9.267], [-1.876, 1.327, 9.267], [-16.889, 1.327, 9.267], [-15.013, 0.0, 9.267], [-11.259, 0.0, 9.267], [-7.506, 0.0, 9.267], [-3.753, 0.0, 9.267], [0.0, 0.0, 9.267], [-15.011, 1.302, 11.139], [-11.258, 1.295, 11.166], [-7.517, 1.298, 11.146], [-3.777, 1.313, 11.116], [-18.769, 1.306, 11.147], [-15.011, 3.999, 11.136], [-11.259, 4.008, 11.164], [-7.517, 4.008, 11.144], [-3.777, 3.993, 11.115], [-18.769, 3.998, 11.145], [-13.139, 2.651, 11.139], [-9.387, 2.652, 11.202], [-5.65, 2.653, 11.108], [-1.888, 2.652, 11.17], [-16.888, 2.651, 11.159], [-13.142, 3.957, 12.938], [-9.366, 4.015, 12.997], [-5.646, 3.944, 12.901], [-1.927, 4.041, 12.909], [-16.885, 3.994, 12.949], [-13.142, 1.34, 12.937], [-9.368, 1.292, 13.003], [-5.646, 1.36, 12.9], [-1.926, 1.259, 12.907], [-16.884, 1.304, 12.947], [-14.992, -0.007, 13.054], [-11.298, -0.006, 13.139], [-7.453, -0.002, 13.088], [-3.843, -0.002, 13.011], [-18.764, -0.004, 13.095], [-22.122, 6.646, 15.028], [-22.123, 3.966, 15.031], [-19.622, 6.645, 15.123], [-17.445, 7.95, 15.149], [-19.623, 3.951, 15.123], [-17.467, 5.296, 15.246], [-15.202, 6.647, 15.11], [-12.923, 7.947, 15.171], [-15.2, 3.956, 15.123], [-12.934, 5.295, 15.157], [-10.623, 6.633, 15.168], [-7.881, 6.652, 15.11], [-10.626, 3.935, 15.149], [-7.881, 3.947, 15.103], [-24.347, 5.305, 15.089], [-24.335, 2.65, 15.152], [-23.325, 6.615, 17.339], [-23.325, 3.967, 17.34], [-20.883, 5.296, 17.151], [-18.424, 6.624, 17.406], [-20.903, 7.949, 17.155], [-18.426, 3.956, 17.406], [-16.067, 5.291, 17.376], [-13.738, 6.607, 17.368], [-16.038, 7.944, 17.332], [-13.737, 3.972, 17.371], [-11.436, 5.291, 17.373], [-9.172, 6.603, 17.375], [-11.425, 7.947, 17.306], [-9.172, 3.985, 17.365], [-25.658, 5.293, 17.333], [-25.71, 7.948, 17.291], [-22.404, 7.942, 19.572], [-22.404, 5.288, 19.572], [-20.059, 6.615, 19.572], [-17.713, 7.942, 19.572], [-20.059, 3.961, 19.572], [-17.713, 5.288, 19.572], [-15.367, 6.615, 19.572], [-13.022, 7.942, 19.572], [-15.367, 3.961, 19.572], [-13.022, 5.288, 19.572], [-10.676, 6.615, 19.572], [-8.33, 7.942, 19.572], [-10.676, 3.961, 19.572], [-8.33, 5.288, 19.572], [-24.75, 6.615, 19.572], [-24.75, 3.961, 19.572], [-23.186, 6.615, 21.942], [-23.186, 3.961, 21.942], [-20.841, 5.288, 21.942], [-18.495, 6.615, 21.942], [-20.841, 7.942, 21.942], [-18.495, 3.961, 21.942], [-16.149, 5.288, 21.942], [-13.804, 6.615, 21.942], [-16.149, 7.942, 21.942], [-13.804, 3.961, 21.942], [-11.458, 5.288, 21.942], [-9.112, 6.615, 21.942], [-11.458, 7.942, 21.942], [-9.112, 3.961, 21.942], [-25.532, 5.288, 21.942], [-25.532, 7.942, 21.942]]}, "work_of_adhesion_is_capped": "The calculated work to part is larger than the metal's own work of cohesion, so the work of adhesion is the latter. The work to part is the interface's, and a margin of under about 0.1 J/m² doesn't settle which would break first.", "notes_on_the_results": {"warnings": ["The first layer's atoms have moved sideways against one another by 0.7 Å in rms, so that layer has turned or rearranged under the rest of the film, and the results are for that structure. In PET-MAD this placing takes 1.72 J/m² to part, against a median of 1.72 for all 16.", "Relaxed from where they part, the two sides would give 2.34 J/m². The work to part is less, since a side lies lower when it's relaxed as it was first made."]}, "run_times": ["search of a film's placings with PET-MAD (139 atoms): 167 s on 16 vCPUs (AMD EPYC).", "r²SCAN+rVV10 relaxation of a slab, 5 runs (64 to 139 atoms): 40 to 258 s each on 16 vCPUs (AMD EPYC)."]}